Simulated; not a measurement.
{"series": "Reduction of Mo(VI) with n × chloride, at a net charge of 0, to Mo(V), with a proton for each electron", "what_changes": "the number of ligands, n", "about": "These values are gathered from the members' own records, and the series may have further members that aren't given here. A pair of members is compared in the methods that have both. The methods disagree on it if two put it in opposite orders, each by more than any stated margin, and it's otherwise too close to tell if one is within that margin. Signs are counted likewise. A percentage is null where the mean size is within the margin. Agreement between methods doesn't show that they're right.", "quantities": [{"quantity": "standard potential against the hydrogen electrode, in V, with 12 outer waters", "methods_and_checks": ["Single points in def2-TZVPD and SMD water, with any CCSD(T) in a local approximation (DLPNO) and near its basis limit, on B3LYP-D4's structures and vibrations of the lowest forms that a learned potential proposed, at 25 °C. Any CCSD(T) has ωB97M-V's outer waters. All methods share their arrangements, which scatter by about 6 kJ/mol a solute, so small differences between members may be chance. Against 76 potentials that were measured, or follow from measured constants, ωB97M-V's values with 12 outer waters were 0.20 V off on average (34% of their mean size), with a mean error of +0.12. The other methods' average misses were: PBE0-D3(BJ) 0.19, r²SCAN-D4 0.31, CCSD(T) 0.08 (on 12). Between like-charged cases that differ only in the ion or the ligand, the 104 changes were off by 35% of their measured mean size, and 96% of the 83 of 0.2 V or more had the right sign. Within one oxidation state, the 46 changes were off by 14% of their measured mean size, and 100% of the 35 of 0.2 V or more had the right sign. The check of ωB97M-V, whose marks were 0.3 V, 50% and 85%, was passed."], "members": [{"member": "n = 1", "note": "[MoO₂Cl(OH)(H₂O)₂] + H⁺ + e⁻ ⇌ [MoOCl(OH)₂(H₂O)₂].", "ωB97M-V": 0.36, "PBE0-D3(BJ)": 0.21, "r²SCAN-D4": -0.13}, {"member": "n = 2", "note": "[MoO₂Cl₂(H₂O)₂] + H⁺ + e⁻ ⇌ [MoOCl₂(OH)(H₂O)₂].", "ωB97M-V": 0.7, "PBE0-D3(BJ)": 0.63, "r²SCAN-D4": 0.32}], "agreement": {"margin": 0.05, "all methods": {"on_each_member's_sign": {"agree": 1, "disagree": 1}, "on_each_pair's_order": {"agree": 1, "disagree": 0}}, "PBE0-D3(BJ) against ωB97M-V": {"on_each_member's_sign": {"agree": 2, "disagree": 0}, "on_each_pair's_order": {"agree": 1, "disagree": 0}, "mean_difference": -0.11, "mean_absolute_difference_as_percent_of_the_mean_size": 20.8, "mean_absolute_difference_in_changes_between_members_as_percent_of_their_mean_size": 23.5}, "r²SCAN-D4 against ωB97M-V": {"on_each_member's_sign": {"agree": 1, "disagree": 1}, "on_each_pair's_order": {"agree": 1, "disagree": 0}, "mean_difference": -0.435, "mean_absolute_difference_as_percent_of_the_mean_size": 82.1, "mean_absolute_difference_in_changes_between_members_as_percent_of_their_mean_size": 32.4}}}, {"quantity": "standard potential against the hydrogen electrode, in V, with no outer waters", "methods_and_checks": ["Single points in def2-TZVPD and SMD water, with any CCSD(T) in a local approximation (DLPNO) and near its basis limit, on B3LYP-D4's structures and vibrations of the lowest forms that a learned potential proposed, at 25 °C. Each species' form was chosen by ωB97M-V, allowing for outer waters, and so needn't be its lowest without them, or in another method. Against 76 potentials that were measured, or follow from measured constants, ωB97M-V's values with no outer waters were 0.47 V off on average (83% of their mean size), with a mean error of +0.43. The other methods' average misses were: PBE0-D3(BJ) 0.36, r²SCAN-D4 0.27, LC-ωPBE-D3(BJ) 0.44, CCSD(T) 0.29 (on 12). Between like-charged cases that differ only in the ion or the ligand, the 104 changes were off by 29% of their measured mean size, and 99% of the 83 of 0.2 V or more had the right sign. Within one oxidation state, the 46 changes were off by 18% of their measured mean size, and 100% of the 35 of 0.2 V or more had the right sign. The check of ωB97M-V, whose marks were 0.3 V, 50% and 85%, was missed."], "members": [{"member": "n = 1", "note": "[MoO₂Cl(OH)(H₂O)₂] + H⁺ + e⁻ ⇌ [MoOCl(OH)₂(H₂O)₂].", "ωB97M-V": 0.42, "PBE0-D3(BJ)": 0.3, "r²SCAN-D4": -0.04, "LC-ωPBE-D3(BJ)": 0.51}, {"member": "n = 2", "note": "[MoO₂Cl₂(H₂O)₂] + H⁺ + e⁻ ⇌ [MoOCl₂(OH)(H₂O)₂].", "ωB97M-V": 0.52, "PBE0-D3(BJ)": 0.4, "r²SCAN-D4": 0.07, "LC-ωPBE-D3(BJ)": 0.61}], "agreement": {"margin": 0.05, "all methods": {"on_each_member's_sign": {"agree": 1, "disagree": 0, "too_close_to_tell": 1}, "on_each_pair's_order": {"agree": 1, "disagree": 0}}, "PBE0-D3(BJ) against ωB97M-V": {"on_each_member's_sign": {"agree": 2, "disagree": 0}, "on_each_pair's_order": {"agree": 1, "disagree": 0}, "mean_difference": -0.12, "mean_absolute_difference_as_percent_of_the_mean_size": 25.5, "mean_absolute_difference_in_changes_between_members_as_percent_of_their_mean_size": 0.0}, "r²SCAN-D4 against ωB97M-V": {"on_each_member's_sign": {"agree": 1, "disagree": 0, "too_close_to_tell": 1}, "on_each_pair's_order": {"agree": 1, "disagree": 0}, "mean_difference": -0.455, "mean_absolute_difference_as_percent_of_the_mean_size": 96.8, "mean_absolute_difference_in_changes_between_members_as_percent_of_their_mean_size": 10.0}, "LC-ωPBE-D3(BJ) against ωB97M-V": {"on_each_member's_sign": {"agree": 2, "disagree": 0}, "on_each_pair's_order": {"agree": 1, "disagree": 0}, "mean_difference": 0.09, "mean_absolute_difference_as_percent_of_the_mean_size": 19.1, "mean_absolute_difference_in_changes_between_members_as_percent_of_their_mean_size": 0.0}}}]}